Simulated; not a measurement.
{"formula": "Na3ScSb2Se6", "space_group": "C2/m", "property": "Mössbauer parameters", "of": {"nucleus": "121Sb"}, "method": {"name": "r²SCAN+rVV10", "program": "dft", "known_error": "In our tests its isomer shifts missed 16 measured ones by 0.5 mm/s on average, and its quadrupole couplings missed 83 measured ones of various elements, three of them Sb's, by 10% in the median."}, "notes": ["The parameters are for atoms at rest. Velocities are for the γ ray of 37.13 keV. The coupling is eQVzz, for the ground level's tabulated quadrupole moment Q of −543 mb (Stone, IAEA, INDC(NDS)-0833, 2021).", "The isomer shift is against InSb, from the density at the nucleus by a straight line that is fitted to the measured shifts of 16 sites. In our tests that line put InSb itself at +0.47 mm/s, and not at zero. How well it ranks similar crystals hasn't been tested.", "Spin–orbit coupling is left out, which can move the gradients at and beside Sb. In our tests it moved some heavy elements' by next to nothing, and Bi's in Bi₂Se₃ by over half.", "The remaining notes are on the crystal's structure and ground state.", "The gap in r²SCAN+rVV10 is typically 20 to 30% too narrow, by our tests."], "structure": {"cell": {"a": 7.031, "b": 12.184, "c": 7.247, "beta": 108.91}, "sites": [["Na", "2a", 0, 0, 0], ["Na", "4g", 0, 0.3262, 0], ["Sc", "2d", 0, 0.5, 0.5], ["Sb", "4h", 0, 0.1655, 0.5], ["Se", "4i", 0.2571, 0, 0.7303], ["Se", "8j", 0.2361, 0.3402, 0.7286]], "relaxed_in": "r²SCAN+rVV10", "starting_structure": "a calculated one from the Alexandria database"}, "values": {"sites": {"Sb": {"isomer_shift_mm_per_s": -8.27, "quadrupole_coupling_mm_per_s": 0.15, "Vzz_1e21_V_per_m2": -0.33, "asymmetry": 0.65, "Vzz_axis": "at 52° to its shortest bond (to Se)"}}}, "ground_state": {"method": "r²SCAN+rVV10", "program": "dft", "energy_above_hull_meV_per_atom": 16, "magnetic_order": "none"}, "notes_on_the_results": {"notes": ["By Löwdin's projections, Sb's valence shell holds 1.95 s and 2.35 p electrons, of which the p orbital along the axis of Vzz holds 0.79 electrons, and the two across it 0.78 each on average. These counts move charge from anions to cations, so they compare only between sites with like neighbours, and to about 0.03 electron. In our tests an imbalance of under 0.2 electron followed the gradient poorly. In a few test crystals an s electron was worth about −19 mm/s of shift, and a p electron +1."]}, "run_times": {"this_property": ["r²SCAN+rVV10 single point with electric field gradients (12 atoms, 135 k-points): 15 s on 16 vCPUs (Intel Xeon).", "r²SCAN+rVV10 single point (12 atoms, 135 k-points): 22 s on 16 vCPUs (Intel Xeon).", "Together these used 9.9 vCPU-minutes."]}}